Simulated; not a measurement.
{"step": "SiClI3* → SiClI2* + I*", "face": "NiSi₂(111)", "about": "Part of a network of reactions for the thermal atomic layer deposition of NiSi2 on itself. The slab was cut from the crystal at rev-vdW-DF2's lattice (a = 5.437 Å), and is 10.9 Å thick, with its lowest 50% of atoms held and Si outermost. In rev-vdW-DF2 it had the lowest surface energy of 18 endings of 9 low-index faces that aren't polar, each in its smallest cell, at chemical potentials midway between those of the film's equilibria with its two neighbouring solids. In rev-vdW-DF2's tests of this slab with Cl, CO and an adatom, a finer k-mesh than the energies' moved an energy of adsorption by up to 0.02 eV (2.5%), a wider cell (where the site was the same) by 0.009 eV (1.1%), and more held layers by 0.01 eV (1.2%), where the percentages are of those energies' mean size.", "method": "Plane-wave PAW DFT in our DFT code. rev-vdW-DF2 made the structures and vibrations, from starts that learned potentials proposed, and r²SCAN+rVV10, optB88-vdW and RPBE are single points on those structures. optB88-vdW is close kin to rev-vdW-DF2, so their agreement shows little, and RPBE has no dispersion, so it binds large fragments too weakly. A star marks what is adsorbed. Each fragment is alone in its cell on a clean face, where a film that grows is crowded and rough. Energies are electronic, with no zero-point energy unless they say so. The slab is Ni36Si72, with its lowest 54 atoms held, in a cell of 1.15 nm² by 30 Å, with a dipole correction. Its k-mesh is 2×2 shifted for structures and 3×3 shifted for energies, which are extrapolated from a Gaussian smearing of 0.2 eV. Each energy had a search for lower electronic states. rev-vdW-DF2's also tested for a magnet, and the other methods have spin only where it found one. Wavenumbers are with the slab held still, so by the reduced mass the stretch of a bond to one of its atoms is too low, by up to about half where that atom is much the lighter. Reactants and products are each at their lowest found, and apart, from runs that aren't among those timed here. For a metal complex that any cycle doses, a whole silane, H2, O2, O3 and N2O, that is only among the forms in which it lands from the gas. Free molecules and solids were relaxed in rev-vdW-DF2 too, in cells and meshes of their own, and each method has one cutoff for them and the slab. Atoms count as bonded within 1.22 times the sum of their covalent radii plus 0.1 Å, and hollows of different stacking aren't told apart.", "search": "The learned potential PET-MAD began 18 scans and 40 guesses with the bonds half made, and refined the lowest, which it also tried at 24 other places. Another learned potential climbed from 32 copies of the lowest tops. DFT tried 4 of the lowest paths, and a lower one may exist. Moves between sites and conformers are taken to be faster than the step. One calculator jumped between all these structures, which is the likely cause of any warning on its trajectory's energy.", "known_errors": ["Against 15 barriers of small molecules on Ru, Rh, Ir and NiAl, derived from measurements (three are those of functionals that match molecular beams, one of them RPBE), the mean absolute error was 0.41 eV (46% of the mean size) in rev-vdW-DF2, 0.50 (55%) in r²SCAN+rVV10, 0.35 (39%) in optB88-vdW and 0.16 (18%) in RPBE. On average rev-vdW-DF2 put the 7 from the gas 0.56 eV (77%) too low, the 5 splittings on the surface 0.29 eV (31%) too low and the 3 recombinations 0.28 eV (22%) too high. In rev-vdW-DF2, 29 differences between them of over 0.2 eV (0.87 on average) were 58% off, and 86% had the right sign. So rev-vdW-DF2 missed our pass mark (0.2 eV and 25%, with differences under 50% off and 85% right in sign). RPBE met it. Trends between faces are barely tested. No measured case had a halogen, a precursor or a large ligand, or was on Mo or a silicide.", "A random 162 steps were searched again on PET-MAD alone, about three times as hard and from another seed. In rev-vdW-DF2 its top was over 0.1 eV lower (about 14% of a typical barrier) in 24, and that much higher in 11. Only 10 of the lower ones were converged saddles that lead to the products, and those were at most 0.5 eV lower.", "As a test of the program alone, VASP made r²SCAN+rVV10 single points on the same structures for 1099 steps of smaller fragments without spin. Its barriers differed from our DFT code's by a mean 0.004 eV (0.6% of their mean size), and by at most 0.03."], "outcome": "The top is a saddle that was converged on DFT's forces, with a negative curvature along its mode. DFT relaxations from its two sides gave the structures before and after it. Those could stop at 0.05 eV/Å, so either may be a shelf and no true minimum.", "top_above_the_reactants_eV": {"rev-vdW-DF2": 0.28, "r²SCAN+rVV10": 0.47, "optB88-vdW": 0.27, "RPBE": 0.38, "range": "0.20 eV, 57% of their mean size (0.20 eV without RPBE)"}, "top_above_the_free_molecule_eV": {"rev-vdW-DF2": -0.43, "r²SCAN+rVV10": -0.23, "optB88-vdW": -0.58, "RPBE": 0.72, "range": "1.30 eV, 265% of their mean size (0.35 eV without RPBE)", "signs": "differ, but only by RPBE's"}, "reaction_energy_eV": {"rev-vdW-DF2": -1.27, "r²SCAN+rVV10": -1.4, "optB88-vdW": -1.27, "RPBE": -1.14, "range": "0.26 eV, 20% of their mean size (0.13 eV without RPBE)", "signs": "agree"}, "rates": {"about": "By transition-state theory, at kT/h over the highest in free energy of the top and the two sides, with no tunnelling, diffusion or count of equivalent paths. Where two fragments meet, a constant is per site, and is to be multiplied by both coverages. The adsorbate's atoms vibrate harmonically on a rigid slab, with imaginary modes and those under 50 cm⁻¹ raised to that, which understates the entropy of what is loosely bound.", "°C": [200, 300, 400], "forward": {"rev-vdW-DF2_zero_point_change_to_the_top_eV": -0.03, "rev-vdW-DF2_prefactor_over_the_top_at_300_°C_per_s": "9.7e+12", "log10_rate_constant_per_s": {"rev-vdW-DF2": [10.3, 10.8, 11.2], "r²SCAN+rVV10": [8.2, 9.1, 9.7], "optB88-vdW": [10.4, 10.9, 11.2], "RPBE": [9.2, 9.9, 10.4], "range": [2.2, 1.8, 1.5], "range_without_RPBE": [2.2, 1.8, 1.5]}}, "backward": {"rev-vdW-DF2_zero_point_change_to_the_top_eV": -0.02, "rev-vdW-DF2_prefactor_over_the_top_at_300_°C_per_s": "7.8e+12", "log10_rate_constant_per_s": {"rev-vdW-DF2": [-3.3, -0.5, 1.5], "r²SCAN+rVV10": [-6.9, -3.4, -0.9], "optB88-vdW": [-3.3, -0.4, 1.6], "RPBE": [-3.0, -0.2, 1.7], "range": [3.9, 3.2, 2.6], "range_without_RPBE": [3.6, 3.0, 2.5]}}, "from_the_gas": {"about": "Of an ideal gas that is trapped at every collision, and then either leaves or takes this step, on 15 sites a nm².", "collisions_per_site_and_s_at_10_Pa": [3800.0, 3500.0, 3200.0], "log10_chance_per_collision": {"rev-vdW-DF2": [-0.4, -0.9, -1.3], "r²SCAN+rVV10": [-2.4, -2.6, -2.7], "optB88-vdW": [0.0, -0.1, -0.4], "RPBE": [-12.5, -11.0, -9.9], "range": [12.5, 10.9, 9.5], "range_without_RPBE": [2.4, 2.5, 2.3]}}}, "in_rev-vdW-DF2": {"apart": {"SiClI3*": "no bond to the slab", "SiClI2*": "Si to 1 Si", "I*": "I to 1 Si"}, "along_the_path": {"before": {"eV_against_the_top_on_the_structures_mesh": -0.3, "parting_Si2–I5_Å": 2.46, "bonded": "no bond to the slab"}, "top": {"eV_against_the_top_on_the_structures_mesh": 0.0, "parting_Si2–I5_Å": 2.79, "bonded": "I to 1 Si"}, "after": {"eV_against_the_top_on_the_structures_mesh": -0.47, "parting_Si2–I5_Å": 3.68, "bonded": "I to 1 Si (×3)"}}, "at_the_top": {"bonds_to_the_slab_Å": {"I5–Si(s)": [2.7]}, "own_bonds_Å": {"Cl1–Si2": 2.09, "Si2–I3": 2.59, "Si2–I4": 2.56, "Si2–I5": 2.79}, "bader_charge_e": -0.36, "bader_charges_e": {"Cl1": -0.71, "Si2": 1.28, "I3": -0.33, "I4": -0.36, "I5": -0.24}, "work_function_eV": {"clean": 4.74, "with_it": 5.2}, "largest_move_of_a_slab_atom_Å": 0.06, "wavenumbers_cm-1": "59i 4 20 22 31 48 54 63 72 77 93 133 261 295 487", "structure_Å": "Cl1 0.00 0.00 6.03; Si2 0.11 -0.47 3.99; I3 -1.98 0.64 2.95; I4 2.08 0.89 3.06; I5 0.19 -2.87 2.57; Si(s) 0.17 -3.86 0.06"}}, "notes": ["SiClI3* is taken as it lands from the gas, with no full bond from its Si to the slab. A form with one may be much lower, and may be the one in which it lands on another face.", "In RPBE the reactant lies above the free molecule at this structure, so that method's rates here mean little."], "run_times": ["a search for a fragment's poses with the learned potential PET-MAD (113 atoms): 556 s on 16 vCPUs (Intel Xeon).", "a search for a step's saddles with the learned potential PET-MAD (113 atoms): 2,012 s on 16 vCPUs (AMD EPYC).", "rev-vdW-DF2 search for a saddle and its ends in our DFT code, with the learned potential PET-MAD choosing the steps, 2 runs (113 atoms): 1,111 to 1,646 s each on 16 vCPUs (AMD EPYC, Intel Xeon).", "rev-vdW-DF2 relaxation of a slab in our DFT code (108 atoms): 33 s on 16 vCPUs (AMD EPYC).", "rev-vdW-DF2 single point on a slab in our DFT code, with a search for lower electronic states, 3 runs (108 to 113 atoms): 26 to 956 s each on 16 vCPUs (AMD EPYC, Intel Xeon).", "r²SCAN+rVV10 single point on a slab in our DFT code, with a search for lower electronic states, 2 runs (108 to 113 atoms): 154 to 304 s each on 16 vCPUs (AMD EPYC).", "optB88-vdW single point on a slab in our DFT code, with a search for lower electronic states, 2 runs (108 to 113 atoms): 47 to 398 s each on 16 vCPUs (AMD EPYC, Intel Xeon).", "RPBE single point on a slab in our DFT code, with a search for lower electronic states, 2 runs (108 to 113 atoms): 34 to 81 s each on 16 vCPUs (AMD EPYC, Intel Xeon).", "searches for saddles and their ends with a learned potential, and not DFT (113 atoms): 5 s on one shared H100.", "rev-vdW-DF2 force constants of an adsorbate by finite differences in our DFT code (113 atoms): 494 s on 16 vCPUs (AMD EPYC)."]}